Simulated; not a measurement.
{"formula": "Ba3MgTa2O9", "space_group": "P-3m1", "property": "doping limits", "method": {"name": "r²SCAN supercells of the charged native defects, at one k-point, corrected for their size, and set against HSE06's band edges", "program": "VASP 6.6.1, with our DFT code for the band edges and the permittivity, and pydefect 0.10.1 for the correction", "known_error": "Where two crystals' limits differed by 0.75 eV or more, the one with the lower value had reached the higher measured carrier density in 26 of 26 p-type pairs, mostly against three oxides, and 36 of 47 n-type ones, and in wide gaps the limits can be too hopeful by 0.7 eV or more."}, "notes": ["The limits are from vacancies of Ba, Mg, Ta and O; interstitial Ba, Mg, Ta and O; the antisites O on Ba, O on Mg, O on Ta, Ba on O, Mg on O, Ta on O, Ta on Ba, Ta on Mg and Mg on Ta. Net charges are in brackets, with any spin. With its electrons paired, each is taken at its usual charges, or, if it has none, at growing charges of both signs, up to one that is too great for it, and beyond 4 only as far as its ions' full charges lead. Unpaired electrons are tried where one of those states has a level for them. A listed state needn't be the defect's stable one anywhere in the gap, and at a high charge may include carriers that the host traps beside it. The supercell has 90 atoms, and its images lie 10.0 Å apart. There, at one mean-value k-point, away from Γ, VASP relaxed 124 defect structures with PBEsol, and then, with r²SCAN, each defect's best at each charge that it held. A relaxation stops, often at its first step in the second functional, once it is predicted to gain under 4 meV more in the first or 8 meV in the second, and that gain is counted. One that runs out of steps may have up to 50 meV left. The size correction (after Kumagai and Oba) uses a static permittivity of 23 to 30 by axis.", "A limit is the Fermi level at which the first of these native defects costs nothing, and says nothing of whether a dopant dissolves or is shallow.", "The remaining notes are on the crystal's structure and ground state.", "In a wide-gap oxide of Ti, V, Nb, Ta, Mo or W, the gap in r²SCAN is typically 0 to 15% below the measured edge of absorption, by our tests."], "values": {"host_band_gap_eV": 4.86, "p_type_limit_above_valence_band_eV": 1.27, "n_type_limit_below_conduction_band_eV": -0.02, "growth_for_these_limits": "the best for each doping"}, "structure": {"cell": {"a": 5.781, "c": 7.103}, "sites": [["Ba", "1a", 0, 0, 0], ["Ba", "2d", "1/3", "2/3", 0.3363], ["Mg", "1b", 0, 0, 0.5], ["Ta", "2d", "1/3", "2/3", 0.823], ["O", "3e", 0.5, 0, 0], ["O", "6i", 0.1719, 0.8281, 0.6752]], "relaxed_in": "r²SCAN", "starting_structure": "a measured one from the Crystallography Open Database"}, "ground_state": {"method": "r²SCAN", "program": "our DFT code", "energy_above_hull_meV_per_atom": 0, "magnetic_order": "none"}, "notes_on_the_results": {"notes": ["Aligned by the mean electrostatic potential, HSE06's valence-band top lies 0.75 eV below r²SCAN's, and its conduction-band bottom 0.28 eV above r²SCAN's, whose gap is 3.83 eV with the supercell's settings. These values leave out spin–orbit coupling, which narrows the ground state's gap by 0.09 eV. HSE06 can make a gap this wide too narrow, and both limits too hopeful. In our tests the limits were up to 0.7 eV too hopeful in main-group oxides and nitrides, and the gaps fell shortest in salts, while those of titanates and a tantalate were about right. The chemical potentials are bounded by the crystal's competing phases, calculated in our DFT code with r²SCAN at 0 K, and by O₂ at 1000 K and 1 bar, with free energies from CODATA and the NIST-JANAF tables. Any lower form of its own formula is ignored.", "p-type limit: 1.27 eV, counted from the valence-band top into the gap. With the Fermi level there, Ta on Mg (3+) costs nothing. This is in the growth that favours p-type doping most, with chemical potentials, counted from the elements at 0 K, of −4.42 eV for Ba, −4.85 eV for Mg, −10.83 eV for Ta and −1.10 eV for O, in equilibrium with O₂ gas at 1000 K and 1 bar, solid MgO from the Materials Project and solid BaO from the Materials Project.", "In that growth, with the Fermi level at the valence-band top, the formation energies, in the order in which the donors would pin it, are −3.82 eV for Ta on Mg (3+), −1.81 eV for the O vacancy (2+), −0.02 eV for Mg on O (4+), 0.40 eV for Ta on Mg (2+, spin 1/2), 1.63 eV for Ta on O (7+), 1.60 eV for Ba on O (4+), 0.96 eV for interstitial Mg (2+), 2.78 eV for interstitial Ta (5+), 1.83 eV for Ta on Ba (3+), 4.21 eV for Ta on O (6+, spin 1/2), 2.92 eV for Mg on O (3+, spin 1/2), 6.79 eV for Ta on O (5+), 5.57 eV for interstitial Ta (4+, spin 1/2), 1.60 eV for the O vacancy (+, spin 1/2), 5.00 eV for interstitial Ba (3+, spin 1/2), 5.52 eV for Ba on O (3+, spin 1/2), 4.45 eV for O on Mg (2+), 9.62 eV for Ta on O (4+, spin 1/2), 5.12 eV for Ta on Ba (2+, spin 1/2), 6.01 eV for interstitial Ba (2+), 6.48 eV for Mg on O (2+), 12.89 eV for Ta on O (3+, spin 1), 4.96 eV for O on Mg (+, spin 1/2), 10.02 eV for Ba on O (2+), 16.52 eV for Ta on O (2+, spin 1/2), 10.84 eV for Mg on O (+, spin 1/2) and 20.51 eV for Ta on O (+). Ta on Mg (3+) has 6 O at 2.01 Å, where Mg had 6 O at 2.12 Å.", "n-type limit: −0.02 eV, counted from the conduction-band bottom into the gap, and so inside the band. Only with the Fermi level there would the Mg vacancy (2−) and Mg on Ta (3−) cost nothing. In a gap this wide, the error in that edge leaves it open whether n-type doping is hindered. This is in the growth that favours n-type doping most, with chemical potentials, counted from the elements at 0 K, of −0.48 eV for Ba, −1.66 eV for Mg, 0.00 eV for Ta and −5.17 eV for O, in equilibrium with elemental Ta and solid Ba₄Ta₂O₉ from the Materials Project.", "In that growth, with the Fermi level at the conduction-band bottom, the formation energies, in the order in which the acceptors would pin it, are 0.04 eV for the Mg vacancy (2−), 0.06 eV for Mg on Ta (3−), 2.17 eV for the Ta vacancy (5−), 1.01 eV for the Ba vacancy (2−), 3.01 eV for O on Mg (4−), 4.62 eV for the Ta vacancy (4−, spin 1/2), 4.74 eV for O on Ba (4−), 3.05 eV for interstitial O (2−), 3.05 eV for Mg on Ta (2−, spin 1/2), 8.64 eV for O on Ta (5−), 5.21 eV for O on Mg (3−, spin 1/2), 5.98 eV for O on Ba (3−, spin 1/2), 10.39 eV for O on Ta (4−, spin 1/2), 10.13 eV for Ta on O (3−), 6.84 eV for O on Mg (2−), 7.62 eV for O on Ba (2−), 12.51 eV for O on Ta (3−), 9.10 eV for Ta on O (2−, spin 1/2), 5.19 eV for interstitial O (−, spin 1/2), 14.50 eV for O on Ta (2−, spin 1/2), 9.11 eV for Ta on O (−, spin 1), 10.46 eV for O on Mg (−, spin 1/2), 11.07 eV for O on Ba (−, spin 1/2) and 17.69 eV for O on Ta (−). Where a defect costs more at a greater charge, by these energies it never takes that charge with the Fermi level in the gap. Around the Mg vacancy (2−), its 6 nearest O (at first 2.12 Å away) move about 0.1 Å outwards.", "O on Ba (2+), O on Ba (+), O on Mg (4+), O on Mg (3+) and O on Ta (+) are left out, since each doesn't hold that charge here, and takes electrons from the valence band or from distant atoms. O on Ta (7−), O on Ta (6−), Ba on O (2−), Ba on O (−), Mg on O (2−) and Mg on O (−) are left out, since each doesn't hold that charge here, and gives electrons to the conduction band or to distant atoms. Whether a defect holds a charge was tested only in PBEsol or r²SCAN, so a state that is left out might be held with the Fermi level between r²SCAN's band edge and HSE06's. The n-type limit lies beyond r²SCAN's own band edge, so such a state could pin the Fermi level sooner. One of the runs for O on Ba (4−) gave no usable energy, so a cheaper form may have been missed."]}, "run_times": {"this_property": ["Our DFT code, r²SCAN single point (15 atoms, 4×4×4 k-mesh): 9 s on 4 vCPUs (AMD EPYC).", "Our DFT code, HSE06 single point with band energies (15 atoms, 36 k-points, bands at 1 k-point): 26 s on 16 vCPUs (AMD EPYC).", "Our DFT code, r²SCAN single point with band energies (15 atoms, 100 k-points, bands at 4 k-points): 12 s on 4 vCPUs (AMD EPYC).", "Our DFT code, r²SCAN DFPT Γ-point phonons, permittivity and Born charges with their ground state (15 atoms, 4×4×4 k-mesh, further k-points of its own for the field's response): 30 s on 16 vCPUs (AMD EPYC).", "pydefect, finite-size charge corrections, 176 runs: 2 to 5 s each on 4 vCPUs, summing to 7.4 min.", "Its runs, timed or not, include those on the perfect crystal, and any on an element, but not those behind its hull of competing phases."]}}